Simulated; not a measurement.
{"formula": "SnGeSb2", "space_group": "R-3m", "property": "plasma frequency and Fermi velocity", "method": {"name": "r²SCAN+rVV10", "program": "The DFT code and BoltzTraP2 26.3.1", "known_error": "In our tests on 28 metals, its plasma frequencies missed the measured ones by 13% in the median and were mostly too high, most of all in the magnets Fe and FeSn, at 1.7 and 2.6 times the measured."}, "notes": ["BoltzTraP2 interpolated the bands from 512 irreducible k-points. The sums over the Fermi surface are at 300 K, without spin–orbit coupling. The plasma frequency is Drude's, unscreened. All electrons are taken to have one mean free path λ, which isn't calculated. Correlations that make electrons heavier are left out."], "structure": {"cell": {"a": 4.185, "c": 20.606}, "sites": [["Sn", "3a", 0, 0, 0], ["Ge", "3b", 0, 0, 0.5], ["Sb", "6c", 0, 0, 0.2444]], "relaxed_in": "r²SCAN+rVV10", "starting_structure": "a calculated one from the Alexandria database"}, "values": {"plasma_frequency_eV": 9.25, "rms_fermi_velocity_1e5_m_per_s": 13.8, "resistivity_times_mean_free_path_1e-16_ohm_m2": 8.33, "lowest_plasma_frequency_eV": 9.21, "highest_plasma_frequency_eV": 9.27, "resistivity_times_mean_free_path_along_best_axis_1e-16_ohm_m2": 8.28, "resistivity_times_mean_free_path_along_worst_axis_1e-16_ohm_m2": 8.43}, "ground_state": {"method": "r²SCAN+rVV10", "program": "dft", "energy_above_hull_meV_per_atom": 107, "magnetic_order": "none"}, "notes_on_the_results": {"notes": ["The plasma frequency is 9.27 eV in the ab plane and 9.21 along c, with a root mean square of 9.25. On their own k-mesh, these sums have 0.45 states per eV and atom at the Fermi level.", "The resistivity times λ is 8.28 × 10⁻¹⁶ Ω m² in the ab plane and 8.43 along c, with a harmonic mean of 8.33."]}, "run_times": {"this_property": ["r²SCAN+rVV10 single point with band energies, 2 runs (4 atoms, 500 k-points): 10 s (bands at 98 k-points) and 12 s (bands at 213 k-points) on 4 vCPUs (Intel Xeon).", "r²SCAN+rVV10 single point with band energies, 3 runs (4 atoms, 500 k-points): from 6 s to 10 s (both of those: bands at 320 k-points) on 16 vCPUs (Intel Xeon), summing to 25 s.", "BoltzTraP2, band interpolation and Boltzmann transport, 3 runs (4 atoms, 4 bands): from 9 s (98 irreducible k-points) to 15 s (512 irreducible k-points) on 4 vCPUs (AMD EPYC), summing to 35 s.", "Together these used 10 vCPU-minutes."]}}